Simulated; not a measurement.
{"material": "amorphous Co₇₀B₂₃C₇", "nominal_atomic_percent": {"B": 23.0, "C": 7.0, "Co": 70.0}, "how_its_cells_were_made": "The learned potential PET-OMat-S 1.0 cooled 4 melts of about 100 atoms (starting temperature 2300 to 2500 K) at 64 to 70 K/ps, with its pressure corrected to DFT's, to 45% of their starting temperature, and then to 300 K in a few ps. VASP, in r²SCAN at one k-point, with collinear spin from a ferromagnetic start, then relaxed each glass's atoms and volume at 0 K. So fast a quench leaves more disorder than a real glass has, and the composition may really crystallise or unmix.", "cell": "Number 1 of 4. One cell's values scatter about the glass's.", "atoms_in_the_cell": {"B": 23, "C": 7, "Co": 69}, "structure": {"method": "A learned potential's quench, relaxed in r²SCAN by VASP.", "cubic_cell_side_angstrom": 9.683, "positions_angstrom": {"B": [[1.95, 8.12, 0.12], [5.69, 8.36, 4.3], [0.7, 6.61, 7.83], [4.13, 2.69, 4.51], [7.9, 6.67, 6.74], [5.77, 2.46, 1.87], [1.5, 6.42, 6.17], [6.33, 5.23, 3.73], [2.58, 6.23, 3.29], [8.22, 8.82, 2.4], [4.41, 7.77, 8.05], [5.7, 0.03, 5.41], [2.82, 3.64, 1.77], [8.63, 2.39, 1.45], [3.72, 3.95, 8.44], [3.69, 0.11, 2.17], [7.92, 2.11, 4.43], [1.27, 7.43, 2.97], [3.51, 9.53, 7.4], [7.69, 2.71, 7.79], [8.55, 6.85, 5.06], [5.99, 4.15, 1.33], [1.03, 2.14, 9.26]], "C": [[9.13, 4.7, 2.87], [4.71, 7.08, 1.73], [5.53, 4.52, 6.66], [6.19, 9.43, 0.54], [1.34, 1.82, 3.22], [6.9, 6.6, 9.64], [0.36, 9.58, 7.09]], "Co": [[4.36, 5.79, 7.38], [8.83, 4.47, 0.98], [8.96, 6.56, 2.23], [0.09, 3.18, 3.81], [7.29, 4.67, 7.35], [9.43, 8.37, 3.96], [7.15, 8.3, 5.8], [3.27, 6.52, 9.4], [4.56, 7.9, 5.96], [4.85, 1.01, 0.83], [3.67, 5.46, 1.69], [7.02, 0.96, 8.9], [2.04, 0.57, 1.0], [6.3, 6.0, 1.72], [1.79, 2.68, 7.46], [9.41, 5.48, 6.54], [0.71, 6.01, 4.32], [0.16, 7.94, 6.26], [5.46, 7.76, 0.19], [2.08, 3.98, 9.66], [3.26, 5.81, 5.36], [7.79, 8.3, 0.52], [3.27, 1.98, 2.73], [2.19, 2.06, 4.92], [7.19, 7.25, 3.59], [7.42, 3.34, 2.78], [4.38, 3.29, 0.56], [9.52, 0.84, 5.3], [6.1, 6.03, 5.58], [9.24, 1.47, 7.74], [7.16, 0.95, 1.68], [9.3, 0.82, 0.34], [0.25, 8.29, 8.79], [4.33, 1.32, 6.09], [0.46, 8.49, 1.5], [6.23, 3.51, 5.2], [9.31, 0.93, 2.81], [5.68, 1.62, 3.77], [5.64, 2.9, 7.8], [2.36, 7.82, 4.73], [1.8, 9.66, 3.33], [2.72, 4.2, 3.81], [2.11, 5.16, 7.68], [3.77, 3.64, 6.31], [8.51, 6.27, 8.76], [4.97, 3.93, 3.06], [4.0, 9.58, 4.18], [0.95, 2.63, 1.55], [5.55, 9.47, 7.57], [8.79, 3.14, 6.08], [7.35, 0.06, 3.99], [2.96, 7.92, 1.92], [5.74, 5.07, 9.21], [5.44, 8.77, 2.33], [8.05, 8.96, 7.76], [9.52, 3.88, 8.44], [3.73, 1.73, 8.46], [1.68, 0.41, 8.34], [7.16, 3.06, 0.14], [4.7, 6.64, 3.61], [1.31, 4.07, 5.7], [0.92, 6.16, 0.16], [6.35, 7.1, 7.82], [7.09, 1.31, 6.23], [2.42, 7.73, 7.44], [3.58, 9.08, 9.35], [2.06, 0.06, 5.98], [8.16, 5.0, 4.43], [1.25, 4.97, 2.16]]}}, "density": {"method": "The volume that VASP's r²SCAN gave after the learned potential's quench.", "known_error": "Against 31 measured amorphous metals it was 3% high on average, and its root-mean-square error in a change was 9%.", "g_per_cm3": 8.05}}